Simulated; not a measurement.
{"formula": "MgVP2O7", "space_group": "P-1", "property": "magnetocrystalline anisotropy and orbital moments", "method": {"name": "r²SCAN with spin–orbit coupling, in the projected form, by second variation", "program": "dft", "known_error": "On insulators with first-row d³ or high-spin d⁵ ions in our tests, it missed the measured anisotropy by up to 0.35 meV per magnetic atom. On eight of those in the DFT code, second variation missed by up to 0.13 meV, which was half of that crystal's measured value, and gave the wrong sign for one with a tiny anisotropy. r²SCAN has no unique form for spins that can tilt. On 60 random magnets with small cells, in the DFT code but with older PAW data and coarser k-meshes, the spin–orbit part in its multicollinear form, which we trust less, differed from the projected form's by a median of 21%, and had the other sign for 6. In the projected form, second variation came within 10% of self-consistent runs for 56 of the 58 of those that had both."}, "notes": ["Spin–orbit coupling is added to the collinear state by second variation. In r²SCAN the spin moments within atomic spheres are V ±2.25 μB. This calculation leaves out the U, so its moments and gap differ from the ground state's. Without spin–orbit coupling, and on a rough k-mesh, the gap is about 2.7 eV.", "The anisotropy is for 0 K, and includes the dipolar energy. We haven't tested the orbital moments against measurements.", "The remaining notes are on the crystal's structure and ground state.", "In our tests on oxides, the gap in r²SCAN with a U missed measured ones by 0.5 eV on average, and was about as often too wide as too narrow.", "r²SCAN+U can choose the wrong magnetic order, or give one to a crystal that really has none."], "caution": "Some of these results are doubtful; see the notes after them.", "structure": {"cell": {"a": 5.315, "b": 6.507, "c": 7.395, "alpha": 80.3, "beta": 84.06, "gamma": 72.8}, "sites": [["Mg", "2i", 0.1858, 0.3473, 0.3465], ["V", "2i", 0.1888, 0.8404, 0.8396], ["P", "2i", 0.28, 0.3152, 0.9084], ["P", "2i", 0.2808, 0.8129, 0.4033], ["O", "2i", 0.1176, 0.652, 0.427], ["O", "2i", 0.1222, 0.5408, 0.8247], ["O", "2i", 0.1219, 0.151, 0.929], ["O", "2i", 0.1287, 0.0472, 0.3371], ["O", "2i", 0.409, 0.3122, 0.0835], ["O", "2i", 0.4341, 0.7919, 0.5721], ["O", "2i", 0.4852, 0.7536, 0.237]], "relaxed_in": "r²SCAN+U (U = 1 eV on V)", "starting_structure": "a calculated one from the Alexandria database"}, "values": {"anisotropy_constant_MJ_per_m3": 0.016, "anisotropy_energy_meV_per_magnetic_atom": 0.012, "easy_axis": "[0.20 1 −0.75]", "hard_axis": "[1 −0.74 −0.49]", "direction_is_clear_of_the_known_error": false, "orbital_moments_μB": {"spins along [0.20 1 −0.75]": {"V": -0.03}, "spins along [1 0.12 0.55]": {"V": -0.029}}}, "ground_state": {"method": "r²SCAN+U", "program": "dft", "energy_above_hull_meV_per_atom": 18, "magnetic_order": "antiferromagnetic"}, "notes_on_the_results": {"notes": ["In the calculated order, spins are opposed in all of the V–V pairs at 3.49 Å and in all at 5.06 Å. The real crystal's pattern can be another.", "The easiest direction comes out as [0.20 1 −0.75]. Spins along [1 0.12 0.55] cost 0.0119 meV per magnetic atom more, and along [1 −0.74 −0.49], the hardest, 0.0539. The barrier between the first two is K = 0.0159 MJ/m³, to within about 0.0001 from the k-points and their smearing. K is less than semilocal functionals usually miss by in an insulator, so which direction is easier isn't settled.", "In meV per magnetic atom, the energy along [1 0.12 0.55] less that along [0.20 1 −0.75] is made of +0.0168 from spin–orbit coupling in second variation and −0.0049 from the dipolar fields between the atoms (without a sample's shape). Half the change in each element's spin–orbit energy is Mg +0.0000, V +0.0173, P −0.0005, O +0.0000. That splits what two elements cause together equally between them, and would add up to the first part if second order were exact.", "Orbital moments are means over a site's atoms, projected on orthogonalised (Löwdin) atomic orbitals, in second variation, and positive where parallel to the atom's spin.", "The dipolar part is summed over the spin density of the run without spin–orbit coupling. It leaves out each atom's field on itself, taking an atom to be all the points that lie nearest to it. With touching spheres as the atoms, it would be +0.0008 meV per magnetic atom, in place of −0.0049.", "In its projected form, r²SCAN sees the spin density only along the direction that is being tested, so a tilt of the spins away from that direction has no exchange field.", "The finest k-mesh has 480 points, with a smearing of 0.05 eV. The directions are compared by their free energies at that smearing. The PAW data and the cutoff, of 594 eV, are the defaults of the DFT code.", "The remaining notes are on the crystal's structure and ground state.", "Another structure of this formula, one from the Materials Project in space group P2_1/c, lies 9 meV per atom below the crystal."]}, "run_times": {"this_property": ["r²SCAN single point (22 atoms, 60 k-points, spin-polarised): 85 s on 4 vCPUs (Intel Xeon).", "NumPy and SciPy, dipolar sum over the spin density: 24 s on 4 vCPUs (Intel Xeon).", "r²SCAN single point with force-theorem magnetic anisotropy, continued from the converged state (22 atoms, 60 k-points, 480-point k-mesh for the non-self-consistent bands, spin-polarised): 13 min on 4 vCPUs (Intel Xeon).", "Together these used 59 vCPU-minutes."]}}